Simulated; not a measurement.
{"formula": "AgGaSeS", "space_group": "I2_12_12_1", "property": "Raman spectrum", "method": {"name": "harmonic modes at Γ, from force constants, Born charges and Raman tensors by perturbation theory in r²SCAN, with Placzek's formula for a powder's areas at 532 nm and 300 K, off resonance", "program": "The DFT code, with our own scripts for the modes, their symmetries and their areas", "known_error": "In our tests on 40 insulators, half of 110 measured Raman lines were met within 1.4%, and nine in ten within 7%; the line of largest area was the one that is measured strongest in 8 of 10 crystals (whose spectra we took from memory), and no efficiency was set against a measured one."}, "notes": ["Strongest means of largest area. Widths aren't calculated, and a narrow line may stand taller.", "Stability away from Γ wasn't calculated.", "The remaining notes are on the crystal's structure and ground state.", "r²SCAN puts Cu's and Ag's filled d levels too high, so such a compound's gap is typically 0.6 to 1.1 eV too narrow, and can close."], "caution": "Some of these results are doubtful; see the notes after them.", "values": {"lines_allowed_by_symmetry": 21, "strongest_line_cm-1": 214, "strongest_line_percent_of_area": 33, "strongest_line_efficiency_1e-9_per_cm_per_sr": 2000, "total_efficiency_1e-9_per_cm_per_sr": 6100, "lines": [{"frequency_cm-1": 15, "symmetry": "B2", "area_percent_of_strongest": null, "kinetic_energy_and_motion": "Ag 75%"}, {"frequency_cm-1": 58, "symmetry": "B1", "area_percent_of_strongest": 20, "kinetic_energy_and_motion": "Ag 50%, Ga 33%"}, {"frequency_cm-1": 152, "symmetry": "B2", "area_percent_of_strongest": 21, "kinetic_energy_and_motion": "Se 69%, Ag 26%"}, {"frequency_cm-1": 152, "symmetry": "B1", "area_percent_of_strongest": 17, "kinetic_energy_and_motion": "Se 81%"}, {"frequency_cm-1": 160, "symmetry": "A", "area_percent_of_strongest": 35, "kinetic_energy_and_motion": "Se 59%, Ga 29%"}, {"frequency_cm-1": 212, "symmetry": "B3", "area_percent_of_strongest": 12, "kinetic_energy_and_motion": "S 83%, Ag 16%"}, {"frequency_cm-1": 214, "symmetry": "B1", "area_percent_of_strongest": 8, "kinetic_energy_and_motion": "S 70%"}, {"frequency_cm-1": 214, "symmetry": "A", "area_percent_of_strongest": 100, "kinetic_energy_and_motion": "Ga 52%, Se 34%; stretches Ga–Se"}, {"frequency_cm-1": 306, "symmetry": "A", "area_percent_of_strongest": 56, "kinetic_energy_and_motion": "S 84%; stretches Ga–S"}, {"frequency_cm-1": 343, "symmetry": "B1", "area_percent_of_strongest": "<1", "kinetic_energy_and_motion": "S 89%; stretches Ga–S"}], "other_lines_cm-1": [39, 55, 87, 87, 131, 156, 233, 248, 248, 314, 339], "optical_modes_by_where_symmetry_allows_them": {"Raman": "4A", "Raman and infrared": "5B1 + 6B2 + 6B3"}, "mean_electronic_permittivity": 6.93}, "structure": {"cell": {"a": 5.77, "b": 5.988, "c": 10.69}, "sites": [["Ag", "4c", 0, 0.25, 0.1057], ["Ga", "4c", 0, 0.25, 0.6228], ["Se", "4a", 0.2737, 0, 0.25], ["S", "4b", 0.25, 0.5466, 0]], "relaxed_in": "r²SCAN", "starting_structure": "a calculated one from the Open Quantum Materials Database"}, "ground_state": {"method": "r²SCAN", "program": "dft", "energy_above_hull_meV_per_atom": 4, "magnetic_order": "none"}, "notes_on_the_results": {"notes": ["Of the 21 lines, 10 are described in full. What is described has about 89% of the area, and takes in the 8 strongest above 50 cm⁻¹.", "Its lines under 50 cm⁻¹ aren't counted among the strongest, in the shares or in the efficiencies. They lie close to the laser's own line, and their areas go nearly as the inverse square of an unsure frequency. As calculated, and in percent of the strongest line above 50 cm⁻¹, those areas are 9 at 15 and under 1 at 39 cm⁻¹.", "With a least direct gap of only 1.25 eV in r²SCAN, the Raman strengths are rough, and in our test a gap of 1.2 eV gave ZnO the wrong strongest line. They grow fast as a gap narrows, so any error in the gap shows in them, and a laser of 2.33 eV that is near the real gap, or above it, gives other strengths, by resonance.", "The lowest frequency is too near zero to tell whether the crystal would distort, since for such a vibration a real one under 20 cm⁻¹ can't be told from an imaginary one.", "Polar modes are given at their transverse frequencies, with only the Raman area that is scattered near those. Their longitudinal and oblique waves scatter at other frequencies, up to 365 cm⁻¹, and are left out of the lines, the total and the shares."]}, "run_times": {"this_property": ["r²SCAN DFPT Γ-point phonons, permittivity and Born charges with their ground state (8 atoms, 128 k-points, 480-point k-mesh for the field's response in a reduced basis): 12 min on 16 vCPUs (Intel Xeon).", "r²SCAN DFPT Raman tensors and χ⁽²⁾ with their ground state (8 atoms, 4×4×4 k-mesh, 640-point k-mesh for the field's response in a reduced basis): 57 min on 16 vCPUs (AMD EPYC).", "Together these used 18 vCPU-hours."]}}